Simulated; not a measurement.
{"formula": "GaAlP2", "space_group": "P-4m2", "property": "point defect", "of": {"defect": "Ga vacancy"}, "method": {"name": "r²SCAN supercell at one k-point, searched from several starting structures in PBEsol, corrected for its size, and set against HSE06's band edges", "program": "VASP 6.6.1, with our DFT code for the band edges and the permittivity, and pydefect 0.10.1 for the correction", "known_error": "This sort of defect wasn't checked systematically, but donors' levels deeper than 0.1 eV were 0.4 eV from measured ones on average, and anion vacancies' 0.6 eV; formation energies were 0.5 eV off for Schottky and Frenkel pairs, nearly all in halides, and a like calculation of neutral oxygen vacancies was 0.8 eV off."}, "notes": ["Charges from +3 to −3 were calculated, in a supercell of 48 atoms whose images lie 10.2 Å apart. There, at one mean-value k-point, away from Γ, VASP relaxed 40 defect structures with PBEsol, and then, with r²SCAN, the best at each charge that the defect held. A relaxation stops, often at its first step in the second functional, once it is predicted to gain under 4 meV more in the first or 8 meV in the second, and that gain is counted. One that runs out of steps may have up to 50 meV left. The size correction (after Kumagai and Oba) uses a static permittivity of 10.4 to 10.5 by axis.", "At a charge of −1 or above, the vacancy's holes can bond the anions around it in many ways. So further starting structures brought those anions together, or moved one towards the empty site. The most promising new structures, if any, were also relaxed in r²SCAN, and count where it finds them clearly lower. A still lower one isn't ruled out.", "The remaining notes are on the crystal's structure and ground state.", "The gap in r²SCAN is typically 20 to 30% too narrow, by our tests."], "caution": "Some of these results are doubtful; see the notes after them.", "values": {"host_band_gap_eV": 2.29, "stable_charges": [3, 1, -1, -2, -3], "further_charges_may_be_stable": true, "transition_levels": [{"charges": "+3/+1", "above_valence_band_eV": 0.54, "below_conduction_band_eV": 1.74}, {"charges": "+1/-1", "above_valence_band_eV": 0.99, "below_conduction_band_eV": 1.29}, {"charges": "-1/-2", "above_valence_band_eV": 1.23, "below_conduction_band_eV": 1.06}, {"charges": "-2/-3", "above_valence_band_eV": 1.71, "below_conduction_band_eV": 0.58}], "formation_energy_with_fermi_level_at_valence_band_top_eV": {"+3": 1.5, "+2": 2.11, "+1": 2.59, "0": 3.82, "-1": 4.57, "-2": 5.8, "-3": 7.51}, "formation_energy_with_fermi_level_in_mid_gap_eV": 3.43, "growth_for_these_energies": {"favours_the_defect": "most", "chemical_potentials_from_elements_at_0_K_eV": {"Ga": -1.05}, "in_equilibrium_with": ["elemental P", "solid GaP from the Materials Project"]}, "opposite_growth": {"chemical_potentials_from_elements_at_0_K_eV": {"Ga": 0.0}, "in_equilibrium_with": ["elemental Ga"], "adds_to_formation_energy_eV": 1.05}, "unpaired_electrons": {"+3": 0, "+1": 0, "-1": 2, "-2": 1, "-3": 0}, "capture_of_a_carrier": {"charge_before": -2, "captures": "hole", "zero_phonon_line_eV": 1.23, "relaxation_energy_eV": 0.15, "mean_phonon_energy_meV": 34, "huang_rhys_factor": 4.5, "classical_barrier_to_nonradiative_capture_eV": 1.9, "emission_peak_if_radiative_eV": 1.08, "emission_width_at_300_K_eV": 0.22}}, "structure": {"cell": {"a": 3.867, "c": 5.464}, "sites": [["Ga", "1a", 0, 0, 0], ["Al", "1c", 0.5, 0.5, 0.5], ["P", "2g", 0, 0.5, 0.2501]], "relaxed_in": "r²SCAN", "starting_structure": "a calculated one from the Materials Project"}, "ground_state": {"method": "r²SCAN", "program": "our DFT code", "energy_above_hull_meV_per_atom": 4, "magnetic_order": "none"}, "notes_on_the_results": {"notes": ["Aligned by the mean electrostatic potential, HSE06's valence-band top lies 0.29 eV below r²SCAN's, and its conduction-band bottom 0.11 eV above r²SCAN's, whose gap is 1.89 eV with the supercell's settings. Unless it is said below, a deep level stays put while those edges move, so its depth changes by that edge's shift.", "The level (+3/+1) takes more than one electron at once, but there the charge +2 lies 0.06 eV higher, so near that a negative U isn't shown. The level (+1/−1) takes more than one electron at once (negative U), and there the charge 0 lies 0.24 eV higher.", "At a charge of −3, its 4 nearest P (at first 2.37 Å away) move about 0.1 Å inwards. At a charge of −2, with one unpaired electron and 62% of the atoms' spin on two P, its 4 nearest P (at first 2.37 Å away) move about 0.1 Å inwards. At a charge of −1, with two unpaired electrons and 54% of the atoms' spin on two P, its 4 nearest P (at first 2.37 Å away) move by up to 0.2 Å inwards. At a charge of +1, one P atom nearby moves 2.4 Å, into the empty site, and then has 3 P at 2.26 Å. At a charge of +3, one P atom nearby moves 2.3 Å, into the empty site, and then has 3 P at 2.26 Å.", "These energies put the crystal 4 meV per atom above its competing phases of other formulas, which is within the functional's error, so it is taken as level with them, which narrows the chemical potentials' range or fixes them.", "At a charge of −2 the defect can capture a hole from the valence-band top, which frees 1.23 eV. The atoms then move, by 1.7 amu^½ Å in mass-weighted distance, and give 0.15 eV to phonons, so the emission peaks at 1.08 eV. Of that relaxation, 0.05 eV is the correction for the cell's size, mostly for the ions' polarisation beyond it. The motion and its forces are only those within the cell. By the forces that set off that motion, the phonons' mean energy is 34 meV, and so the Huang–Rhys factor is 4.5. That makes the band 0.17 eV wide at half its height in the cold, and 0.22 eV at 300 K. The two states' parabolas cross 1.9 eV up, which is the classical barrier to capture without light. Any error in HSE06's gap passes into these energies. Stiff modes rule the phonons' mean energy, so the Huang–Rhys factor is a lower bound. In our tests in GaN, this method's emission peaks were 0.15 to 0.9 eV too low.", "The size correction reaches 2.2 eV, so the energy at a charge of −3 is less sure. Each charge's spin was chosen at a k-point that splits degenerate levels, and in PBEsol unless another came close there, so a higher one may be the true one. At a charge of +1 and +3 it has in effect become P on Ga's site beside a vacancy of P. No barrier to that change was calculated, so a plain vacancy may persist, with other levels. Only the nearest neighbours are listed, so longer bonds may be left out.", "Another form of this crystal is 1 meV per atom lower, so this one may be unstable to a distortion that this supercell can't hold."]}, "run_times": {"this_property": ["Our DFT code, r²SCAN single point (4 atoms, 108 k-points): 3 s on 4 vCPUs (AMD EPYC 9R45).", "Our DFT code, HSE06 single point with band energies (4 atoms, 108 k-points, bands at 1 k-point): 12 s on 16 vCPUs (Intel Xeon).", "Our DFT code, r²SCAN single point with band energies (4 atoms, 216 k-points, bands at 4 k-points): 5 s on 4 vCPUs (Intel Xeon 6975P-C).", "Our DFT code, r²SCAN DFPT Γ-point phonons, permittivity and Born charges with their ground state (4 atoms, 245 k-points, 700-point k-mesh for the density and further k-points of its own for the field's response): 22 s on 4 vCPUs (Intel Xeon 6975P-C).", "pydefect, finite-size charge corrections, 48 runs: 1 to 4 s each on 4 vCPUs, summing to 1.8 min.", "Its runs, timed or not, include those on the perfect crystal, and any on an element, but not those behind its hull of competing phases."]}}